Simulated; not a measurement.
{"material": "amorphous SiO₂/largely crystalline HfO₂ with an oxide layer of 50% B and 50% Dy", "family": "dipole layers between amorphous silica and largely crystalline hafnia", "design": {"dopant": "B", "codopant": "Dy", "share": 50}, "added_cations_1e14_per_cm2": {"B": 3.63, "Dy": 3.63}, "method": "Learned potentials made this structure. NEP89 quenched the two films, and PET-MAD relaxed them, and then, with every mass set to 25 u, melted the middle of the stack at 5000 K, held it at 3200 K for 4.5 ps, cooled it to 1400 K in 9 ps and then to 100 K, and relaxed it. r²SCAN in our DFT code at 500 eV (PAW, Γ point, dipole correction) then relaxed it for up to 12 steps, towards 0.12 eV/Å. Atoms tagged 0 stayed where the potentials put them, and those tagged 2 moved as one body. The undoped stacks' and crystalline oxides' values were calculated beforehand in our DFT code, with the same PAW files. A threshold shift is the vacuum step of a blank, which is the same stack with a layer of HfO₂, less this stack's. The learned potential is poor for open 4f shells, so it melted Y in place of Dy, and only the DFT relaxation tells the two apart. There Dy is trivalent, with its 4f electrons held in the core, so their levels are left out of the gap.", "check_against_measurements": "This method missed its check: for six elements, differences between mean shifts were 0.32 V off, where 0.25 was allowed and predicting no change gives 0.44. That supports a large change's direction, and not its size. The other quantities are unchecked. No measured shift was compared for B. Measured with Dy alone, in other stacks: about −0.25 V from a 1 nm cap, of which an unknown share reached the interface (Van Elshocht et al., Journal of Vacuum Science and Technology B 27, 209, 2009).", "limits": "There is no silicon channel, gate metal or fixed charge, and the layer was put at the interface by hand. The potentials have no explicit long-range electrostatics. PET-MAD's energies favour large dipoles more than r²SCAN's do, so it probably exaggerates differences between layers. The slab's free faces can set its gap. The melt's height is fixed by an assumed volume for each oxide, which the added thickness mostly repeats.", "note": "This is one small glass. Its step scatters from glass to glass by 0.6 to 1.2 V, depending on the layer, so only the mean of many is a prediction. A state's shares are as our DFT code divides it among the atoms, and another division would give other shares.", "caution": "Some of these results are doubtful; see the notes after them.", "zero_of_the_shifts": "The blank only adds HfO₂ to HfO₂, which should shift nothing, yet its vacuum step lies 0.26 ± 0.05 V from that of the stack with no layer, for an unknown cause. So the zero of these shifts is unsure by about that much, and those from the blank were mostly more negative than the measured ones.", "threshold_shift_of_all_cells_V": {"mean": -0.361, "standard_error": 0.077, "cells": 128, "mean_from_the_stack_with_no_layer": -0.097}, "r2SCAN": {"vacuum_step_hafnia_less_silica_eV": -0.324, "slab_gap_eV": 4.068, "highest_filled_state_shares": {"O": 0.94, "Si": 0.0, "Hf": 0.04, "B": 0.01, "Dy": 0.01}, "lowest_empty_state_shares": {"O": 0.39, "Si": 0.0, "Hf": 0.54, "B": 0.01, "Dy": 0.06}, "threshold_shift_V": -1.6, "largest_force_left_eV_per_angstrom": 0.105, "dopants": {"B": {"effective_coordination_number": 2.98, "oxygen_bond_angstrom": 1.368, "share_of_its_oxygens_on_Si": 0.08, "share_of_its_oxygens_on_Hf": 0.75}, "Dy": {"effective_coordination_number": 5.26, "oxygen_bond_angstrom": 2.259, "share_of_its_oxygens_on_Si": 0.39, "share_of_its_oxygens_on_Hf": 0.67}}, "Si_O_Si_bridges": 44, "oxygens_on_one_Si": 8, "O_O_bonds": 0}, "structure_from_the_learned_potentials": {"cell_angstrom": [10.5, 10.5, 29.0], "elements": "O O O O O Si O Si O O O O Si O Si O Si O Si O O O O Si O Si Si Si O Si O O O Si O Si Si O Si Si O O Si O O Si O Si O O O O O O O Si Si O O O O Si O O O O O O Si O O Si O O O O Hf O Hf Hf Hf Hf O O O O O O O Hf O O O O O O Hf O Hf Hf O O O O O O Hf O O O O Hf O Hf O O O Hf O Hf O O O O Hf O O O O O Hf Hf Hf O O Hf Hf O O Hf O Hf Hf Hf O O B O O O O B O B O Dy Dy O Dy Dy O O O B", "tags": "11101000101010011001111111101001000111111101001000110011101000000100001011211122222121222121112122121111212211212121222222112212221211111211211211111111111111111111", "positions_angstrom": [[4.503, 1.782, 10.428], [2.422, 7.739, 10.015], [5.966, 5.893, 12.431], [7.817, 4.798, 8.057], [0.127, 4.061, 12.102], [1.522, 1.25, 6.307], [5.402, 3.393, 7.8], [4.64, 0.647, 6.438], [6.378, 10.35, 12.924], [2.52, 8.545, 5.486], [3.961, 4.31, 9.881], [1.077, 5.396, 6.787], [4.645, 0.4, 9.574], [9.558, 6.74, 8.018], [8.636, 4.002, 6.901], [9.34, 1.265, 9.493], [2.104, 7.342, 11.573], [3.071, 0.876, 6.192], [10.462, 2.067, 8.66], [5.129, 8.395, 14.358], [1.767, 8.684, 12.443], [7.454, 6.429, 9.985], [4.554, 4.218, 17.484], [10.043, 5.445, 11.516], [0.419, 8.925, 17.377], [1.292, 9.156, 13.942], [6.151, 9.615, 14.351], [1.106, 8.886, 6.204], [8.57, 5.782, 12.266], [4.436, 5.568, 5.805], [0.708, 10.421, 5.744], [0.754, 2.949, 9.765], [4.964, 9.688, 5.804], [10.241, 6.297, 6.599], [1.336, 2.779, 5.701], [6.888, 9.716, 11.527], [4.413, 5.389, 12.911], [8.08, 2.387, 11.746], [3.87, 3.139, 11.036], [9.013, 1.257, 11.112], [0.667, 6.564, 11.64], [9.684, 5.153, 9.984], [2.011, 4.146, 6.333], [8.377, 10.28, 11.265], [1.316, 8.785, 7.83], [4.153, 4.334, 8.285], [2.419, 2.755, 11.67], [5.995, 3.208, 6.276], [0.04, 7.7, 5.821], [4.352, 5.691, 7.426], [0.029, 1.466, 11.849], [2.288, 10.351, 14.454], [7.597, 3.036, 6.17], [9.241, 5.176, 5.932], [3.204, 10.126, 9.498], [0.852, 2.798, 11.352], [7.207, 6.558, 11.601], [9.753, 3.099, 7.642], [7.098, 8.137, 11.83], [5.626, 4.54, 5.411], [3.855, 8.33, 7.725], [4.02, 8.399, 6.096], [4.667, 7.1, 5.36], [5.421, 1.825, 5.672], [1.115, 1.322, 7.852], [5.814, 10.033, 10.336], [2.792, 3.655, 7.686], [5.012, 0.698, 8.022], [2.661, 8.774, 8.748], [3.067, 4.83, 5.291], [4.588, 3.848, 12.298], [8.626, 5.834, 8.987], [3.686, 10.147, 17.851], [7.323, 2.663, 18.172], [2.281, 1.942, 23.707], [2.278, 2.064, 16.479], [0.735, 6.836, 16.514], [2.576, 3.135, 19.181], [7.531, 8.339, 23.28], [2.279, 5.753, 22.185], [0.531, 8.34, 23.283], [0.531, 3.089, 23.282], [7.531, 6.866, 21.892], [0.088, 6.325, 18.464], [0.53, 9.591, 21.698], [2.2, 8.31, 19.64], [0.531, 1.618, 21.893], [5.782, 7.194, 23.706], [0.531, 4.341, 21.7], [3.079, 3.911, 15.91], [9.279, 9.633, 23.654], [7.483, 9.113, 15.129], [9.129, 0.346, 20.022], [1.689, 4.787, 17.218], [9.28, 1.942, 23.706], [9.399, 8.127, 19.599], [4.031, 8.339, 23.284], [7.53, 1.617, 21.892], [9.275, 9.468, 16.18], [5.78, 5.753, 22.184], [9.74, 3.299, 14.57], [7.279, 5.26, 17.705], [5.104, 7.496, 16.862], [9.66, 3.326, 19.052], [2.28, 7.193, 23.709], [2.798, 7.196, 16.937], [5.78, 0.504, 22.182], [9.28, 7.192, 23.708], [5.887, 4.959, 20.063], [5.779, 0.253, 20.044], [4.028, 4.339, 21.701], [7.299, 9.529, 19.636], [7.53, 9.59, 21.697], [0.908, 4.432, 19.095], [4.029, 9.589, 21.699], [0.11, 5.482, 15.127], [2.278, 9.634, 23.657], [2.28, 0.504, 22.183], [0.531, 6.867, 21.893], [9.281, 0.504, 22.181], [5.78, 1.943, 23.707], [5.78, 4.385, 23.659], [1.573, 7.916, 14.935], [6.925, 4.888, 15.115], [7.53, 3.089, 23.283], [4.031, 1.617, 21.894], [9.045, 5.784, 20.038], [4.03, 6.866, 21.896], [7.528, 4.34, 21.699], [2.278, 4.384, 23.66], [9.127, 1.435, 18.284], [9.281, 5.753, 22.184], [7.694, 4.337, 19.424], [2.457, 0.261, 20.103], [8.069, 10.097, 17.794], [4.038, 9.136, 19.649], [4.002, 4.738, 19.467], [9.28, 4.382, 23.656], [2.214, 5.498, 20.124], [2.533, 1.297, 18.344], [5.781, 9.635, 23.656], [0.64, 9.419, 19.451], [6.371, 3.706, 16.635], [4.031, 3.088, 23.284], [5.341, 0.306, 15.206], [6.936, 2.146, 15.129], [4.022, 7.003, 17.541], [10.324, 9.799, 14.32], [3.304, 6.372, 12.165], [4.758, 2.602, 15.609], [9.177, 7.434, 16.265], [9.654, 6.826, 19.346], [0.631, 0.848, 18.496], [0.273, 4.211, 14.741], [9.682, 1.04, 16.368], [0.756, 1.482, 14.926], [7.858, 3.553, 13.568], [4.016, 5.159, 14.466], [7.036, 6.9, 16.004], [3.584, 8.994, 15.812], [1.537, 3.632, 14.569], [4.105, 6.587, 18.813], [5.867, 8.245, 19.533], [5.655, 1.64, 15.24]]}, "structure_after_r2SCAN": {"cell_angstrom": [10.5, 10.5, 29.0], "elements": "O O O O O Si O Si O O O O Si O Si O Si O Si O O O O Si O Si Si Si O Si O O O Si O Si Si O Si Si O O Si O O Si O Si O O O O O O O Si Si O O O O Si O O O O O O Si O O Si O O O O Hf O Hf Hf Hf Hf O O O O O O O Hf O O O O O O Hf O Hf Hf O O O O O O Hf O O O O Hf O Hf O O O Hf O Hf O O O O Hf O O O O O Hf Hf Hf O O Hf Hf O O Hf O Hf Hf Hf O O B O O O O B O B O Dy Dy O Dy Dy O O O B", "tags": "11101000101010011001111111101001000111111101001000110011101000000100001011211122222121222121112122121111212211212121222222112212221211111211211211111111111111111111", "positions_angstrom": [[4.491, 1.777, 10.423], [2.475, 7.658, 9.925], [6.04, 5.912, 12.321], [7.817, 4.798, 8.057], [0.076, 4.052, 12.084], [1.522, 1.25, 6.307], [5.402, 3.393, 7.8], [4.64, 0.647, 6.438], [6.596, 10.453, 12.852], [2.52, 8.545, 5.486], [3.962, 4.314, 9.873], [1.077, 5.396, 6.787], [4.654, 0.397, 9.576], [9.558, 6.74, 8.018], [8.636, 4.002, 6.901], [9.358, 1.24, 9.451], [2.211, 7.309, 11.495], [3.071, 0.876, 6.192], [10.462, 2.067, 8.66], [5.339, 8.503, 14.15], [1.938, 8.71, 12.26], [7.485, 6.466, 9.959], [4.964, 4.167, 17.322], [10.102, 5.486, 11.478], [0.82, 8.936, 17.161], [1.579, 9.206, 13.775], [6.435, 9.641, 14.253], [1.106, 8.886, 6.204], [8.66, 5.87, 12.234], [4.436, 5.568, 5.805], [0.708, 10.421, 5.744], [0.75, 2.975, 9.745], [4.964, 9.688, 5.804], [10.241, 6.297, 6.599], [1.336, 2.779, 5.701], [6.976, 9.747, 11.459], [4.536, 5.407, 12.83], [8.152, 2.352, 11.695], [3.892, 3.148, 11.029], [9.075, 1.22, 11.072], [0.77, 6.543, 11.605], [9.706, 5.162, 9.964], [2.011, 4.146, 6.333], [8.488, 10.222, 11.159], [1.316, 8.785, 7.83], [4.153, 4.334, 8.285], [2.425, 2.804, 11.648], [5.995, 3.208, 6.276], [0.04, 7.7, 5.821], [4.352, 5.691, 7.426], [0.091, 1.449, 11.798], [2.602, 10.388, 14.24], [7.597, 3.036, 6.17], [9.241, 5.176, 5.932], [3.215, 10.11, 9.51], [0.863, 2.81, 11.327], [7.278, 6.605, 11.572], [9.753, 3.099, 7.642], [7.151, 8.175, 11.79], [5.626, 4.54, 5.411], [3.855, 8.33, 7.725], [4.02, 8.399, 6.096], [4.667, 7.1, 5.36], [5.421, 1.825, 5.672], [1.115, 1.322, 7.852], [5.86, 10.055, 10.303], [2.792, 3.655, 7.686], [5.012, 0.698, 8.022], [2.661, 8.774, 8.748], [3.067, 4.83, 5.291], [4.638, 3.852, 12.264], [8.626, 5.834, 8.987], [4.117, 10.16, 17.656], [7.74, 2.663, 18.019], [2.747, 1.879, 23.504], [2.691, 2.036, 16.302], [1.129, 6.856, 16.332], [2.995, 3.148, 18.979], [7.997, 8.276, 23.077], [2.745, 5.69, 21.981], [0.996, 8.278, 23.079], [0.997, 3.026, 23.079], [7.997, 6.803, 21.689], [0.55, 6.352, 18.29], [0.996, 9.528, 21.494], [2.665, 8.316, 19.408], [0.997, 1.555, 21.689], [6.248, 7.131, 23.503], [0.997, 4.278, 21.496], [3.446, 3.906, 15.774], [9.744, 9.57, 23.45], [7.787, 9.077, 14.956], [9.587, 0.306, 19.825], [2.07, 4.79, 17.035], [9.745, 1.879, 23.502], [9.818, 8.116, 19.403], [4.497, 8.276, 23.08], [7.995, 1.554, 21.688], [9.614, 9.476, 16.003], [6.246, 5.69, 21.981], [10.116, 3.304, 14.597], [7.7, 5.249, 17.529], [5.479, 7.555, 16.632], [10.099, 3.312, 18.855], [2.746, 7.13, 23.505], [3.18, 7.21, 16.728], [6.245, 0.441, 21.978], [9.746, 7.129, 23.504], [6.336, 4.968, 19.869], [6.228, 0.187, 19.841], [4.494, 4.276, 21.498], [7.761, 9.466, 19.44], [7.996, 9.527, 21.493], [1.33, 4.444, 18.942], [4.494, 9.526, 21.496], [0.483, 5.527, 14.923], [2.744, 9.571, 23.453], [2.746, 0.441, 21.979], [0.997, 6.804, 21.69], [9.746, 0.442, 21.978], [6.246, 1.88, 23.504], [6.246, 4.322, 23.455], [1.899, 7.969, 14.751], [7.275, 4.894, 14.958], [7.996, 3.026, 23.079], [4.496, 1.554, 21.69], [9.511, 5.756, 19.832], [4.496, 6.803, 21.693], [7.994, 4.277, 21.496], [2.743, 4.321, 23.456], [9.558, 1.426, 18.127], [9.746, 5.69, 21.98], [8.135, 4.315, 19.255], [2.921, 0.245, 19.906], [8.463, 10.101, 17.607], [4.521, 9.129, 19.432], [4.445, 4.744, 19.277], [9.746, 4.32, 23.452], [2.668, 5.498, 19.927], [2.968, 1.299, 18.18], [6.247, 9.572, 23.452], [1.094, 9.405, 19.243], [6.771, 3.694, 16.492], [4.496, 3.026, 23.08], [5.721, 0.334, 15.176], [7.349, 2.14, 15.023], [4.418, 7.023, 17.305], [10.624, 9.845, 14.16], [3.397, 6.35, 12.087], [5.154, 2.66, 15.356], [9.547, 7.448, 16.132], [10.096, 6.822, 19.156], [1.075, 0.834, 18.31], [0.65, 4.233, 14.637], [10.078, 1.028, 16.227], [1.135, 1.509, 14.821], [8.295, 3.557, 13.514], [4.257, 5.249, 14.403], [7.44, 6.863, 15.913], [3.877, 9.051, 15.648], [1.897, 3.646, 14.418], [4.539, 6.556, 18.557], [6.334, 8.194, 19.29], [6.046, 1.66, 15.11]]}, "notes_on_the_results": {"known_limit": "Where our DFT code holds a lanthanide's 4f shell in the core, it uses pslibrary's PAW files with an added f projector. That projector was set by agreement with VASP, so a repeat in VASP isn't wholly independent. "}, "run_times": ["melt and quench of 2 cells with the learned potential PET-MAD, 64 runs (164 atoms): 2,063 to 5,415 s each on 4 vCPUs (AMD EPYC, Intel Xeon).", "r²SCAN relaxation in our DFT code, 128 runs (164 atoms): 121 to 945 s each on 16 vCPUs (AMD EPYC, Intel Xeon).", "HSE06 single point in our DFT code, 4 runs (164 atoms): 488 to 1,310 s each on 16 vCPUs (AMD EPYC, Intel Xeon)."]}